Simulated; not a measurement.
{"formula": "Ca2Nb2O7", "space_group": "Fd-3m", "property": "refractive index and optical absorption", "method": {"name": "r²SCAN by independent particles, moved to HSE06's gap, without excitons, local fields, phonons or spin–orbit coupling", "program": "dft", "known_error": "In our tests on 54 crystals with direct gaps over 1.2 eV, it missed the refractive index measured below the gap by 3% on average, while Abbe numbers were about a quarter too high, and absorption near the edge was often only half the measured."}, "notes": ["The onsets share the error of HSE06's gap. In our tests on 25 oxides of early transition metals to which it gave 2 to 4 eV, HSE06 missed the measured gap, mostly an edge of absorption, by 0.4 eV on average, and was usually too wide.", "The remaining notes are on the crystal's structure and ground state.", "A real form can lie above another if it is made at high pressure or temperature. DFT can also misrank two forms, as r²SCAN puts rutile above anatase, and hcp Co above bcc.", "The gap in r²SCAN is typically 20 to 30% too narrow, by our tests."], "structure": {"origin_choice": 2, "cell": {"a": 10.435}, "sites": [["Ca", "16c", 0, 0, 0], ["Nb", "16d", 0.5, 0.5, 0.5], ["O", "8a", 0.125, 0.125, 0.125], ["O", "48f", 0.4325, 0.125, 0.125]], "relaxed_in": "r²SCAN", "starting_structure": "a calculated one from the Materials Project"}, "values": {"refractive_index_at_long_wavelengths": 2.16, "electronic_permittivity": 4.65, "refractive_index_at_589_nm": 2.24, "abbe_number": 20, "onset_of_direct_absorption_at_1_per_μm_eV": 3.32, "onset_above_band_gap_eV": 0.39, "onset_of_direct_absorption_at_10_per_μm_eV": 4.41, "direct_absorption_at_589_nm_per_μm": 0, "efficiency_of_an_ideal_solar_cell_0.5_μm_thick_by_direct_absorption_percent": 2.9}, "measured": ["Measured on Ca2Nb2O7 (P21): refractive index 2.16 (single crystal, middle principal value).", "Measured on Ca2Nb2O7 (P21): refractive index 2.17 (single crystal, greatest principal value).", "Measured on Ca2Nb2O7 (phase not stated): refractive index 2.16 (single crystal, middle principal value)."], "ground_state": {"method": "r²SCAN", "program": "dft", "energy_above_hull_meV_per_atom": 39, "magnetic_order": "none"}, "notes_on_the_results": {"notes": ["Every transition is moved up by 0.95 eV, which makes the least direct gap 2.93 eV, as in HSE06. That is also its band gap.", "The transition across r²SCAN's least direct gap, at Γ, is weak: its Kane energy 2|p|²/m is 0.07 eV, as a mean over polarisations. Several states lie at each end, and the Kane energy is summed over those at one end. The first transition at that point whose mean Kane energy is 1 eV or more lies 1.99 eV higher.", "Direct absorption that is under 1 per μm, but can still matter in a thick piece, begins at the least direct gap of 2.93 eV.", "Up to 10 eV, the mean ε₂, smoothed, has peaks of 0.44 at 3.7 eV, 1.3 at 4.5 eV, 11 at 5.8 eV and 3.2 at 8.0 eV.", "Sunlight (AM1.5G) offers 2.3 mA/cm² above the band gap of 2.93 eV, of which a film 500 nm thick on a mirror, with no reflection at its front, absorbs 1.2. With only the radiative loss of a perfect absorber with that gap, a film's efficiency would be 2.9%.", "The remaining notes are on the crystal's structure and ground state.", "The crystal lies 39 meV per atom above another structure of this formula, in space group Pna2_1."]}, "run_times": {"this_property": ["HSE06 single point (22 atoms, 3×3×3 k-mesh): 39 s on 16 vCPUs (Intel Xeon).", "r²SCAN single point with independent-particle optics, 2 runs (22 atoms, 4×4×4 k-mesh): 13 s (1 k-point for the optics, 71 empty bands) and 3.2 min (103 empty bands) on 4 vCPUs (Intel Xeon).", "Together these used 24 vCPU-minutes."]}}